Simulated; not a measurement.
{"formula": "SbICl6", "space_group": "P-1", "property": "Bader charges", "method": {"name": "r²SCAN+rVV10, with Bader's analysis of the density", "program": "our DFT code", "known_error": "In our tests on over 100 crystals, our DFT code's and VASP's mean charges of an element differed by 0.01 e in the median, and by about 0.3 e at most, in perchlorates, where our DFT code's match a calculation with all the electrons."}, "notes": ["Sites are numbered by element in the order of the structure's list, and are given only where an element's atoms differ by 0.05 e or more.", "A Bader charge is not an oxidation state: in a salt it's usually smaller, and in an alloy it also counts how the atoms share the space.", "Our own script averages the atoms' charges, and gives any maximum of the density on a bond between two like atoms of a non-metal or metalloid to those atoms.", "The values leave out spin–orbit coupling.", "The remaining notes are on the crystal's structure and ground state.", "The gap of a halide in r²SCAN+rVV10 is typically 25 to 35% too narrow, by our tests.", "With spin–orbit coupling a gap in r²SCAN+rVV10 is usually too narrow, so it needn't be nearer the real one than the gap without."], "caution": "The crystal's structure or ground state is in some doubt; see the notes after the results.", "structure": {"cell": {"a": 6.538, "b": 7.08, "c": 6.817, "alpha": 105.85, "beta": 93.8, "gamma": 120.81}, "sites": [["Sb", "1a", 0, 0, 0], ["I", "1g", 0, 0.5, 0.5], ["Cl", "2i", 0.1433, 0.7247, 0.8989], ["Cl", "2i", 0.2328, 0.2083, 0.7959], ["Cl", "2i", 0.346, 0.2343, 0.2897]], "relaxed_in": "r²SCAN+rVV10", "starting_structure": "a calculated one from the Alexandria database"}, "values": {"mean_charges_e": {"Sb": 2.3, "I": 0.46, "Cl": -0.46}, "charges_of_unlike_sites_e": {"Cl1": -0.42, "Cl2": -0.48, "Cl3": -0.48}, "mean_basin_volumes_Å3": {"Sb": 12.6, "I": 40.2, "Cl": 30.5}}, "ground_state": {"method": "r²SCAN+rVV10", "program": "our DFT code", "energy_above_hull_meV_per_atom": 38, "magnetic_order": "none"}, "notes_on_the_results": {"notes": ["The basins leave out 7% of the cell, where the density is under 0.001 electrons per bohr³.", "The remaining notes are on the crystal's structure and ground state.", "The crystal's relaxation moved far from the starting structure."]}, "run_times": {"this_property": ["Our DFT code, r²SCAN+rVV10 single point with Bader charges (8 atoms, 180 k-points): 12 s on 16 vCPUs (Intel Xeon)."]}}